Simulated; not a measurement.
{"formula": "MoBr3", "space_group": "Pmmn", "property": "relaxed structure and ground state", "method": {"name": "PBE+D3", "program": "dft", "in_general": "The crystal is relaxed with density functional theory in a plane-wave PAW code, using PBE+D3, with spin. That is PBE, a GGA functional, with the D3(BJ) correction for dispersion forces. DFT starts from a learned potential's guess (PET-MAD or PET-OMat) where that lies near the starting structure, and from the starting structure too where the guess goes far. A few collinear magnetic orders are tried wherever a moment survives, and the relaxation keeps the starting symmetry unless such an order lowers it. All this is at 0 K, for perfectly ordered crystals, without zero-point energy, spin–orbit coupling or a Hubbard U."}, "values": {"volume_Å3_per_atom": 28.27, "density_g_per_cm3": 4.93, "formation_energy_eV_per_atom": -0.521, "band_gap_eV": 1.26, "least_direct_gap_eV": 1.34, "magnetic_order": "antiferromagnetic", "net_spin_moment_μB_per_formula_unit": 0.0, "largest_atomic_spin_moment_μB": 1.55}, "structure": {"origin_choice": 2, "cell": {"a": 6.032, "b": 11.389, "c": 6.586}, "sites": [["Mo", "4f", 0.0244, 0.25, 0.2422], ["Br", "2a", 0.25, 0.25, 0.912], ["Br", "2b", 0.25, 0.75, 0.4511], ["Br", "4e", 0.25, 0.0844, 0.407], ["Br", "4e", 0.25, 0.5965, 0.911]], "relaxed_in": "PBE+D3", "starting_structure": "a measured one from the Crystallography Open Database", "before_relaxation": {"space_group": "Pmmn", "origin_choice": 2, "cell": {"a": 6.077, "b": 11.442, "c": 6.605}, "sites": [["Mo", "4f", 0.0135, 0.25, 0.2461], ["Br", "2a", 0.25, 0.25, 0.9273], ["Br", "2b", 0.25, 0.75, 0.4427], ["Br", "4e", 0.25, 0.0896, 0.4069], ["Br", "4e", 0.25, 0.5955, 0.9082]]}}, "measured": ["Measured at 298 K: a = 6.077 Å, b = 11.442 Å and c = 6.605 Å (Merlino et al., Chemistry of Materials, 2004; COD 4000455). The relaxed volume is 1.5% smaller. In the measured cell, the relaxed fractional coordinates put every atom within 0.11 Å of its measured place. One Mo atom's nearest Mo in the measured crystal lies at 2.87 Å, and in the relaxed one those two lie 2.72 Å apart. Either the calculation or the measurement may be at fault, since published coordinates are often much less sure than the cell."], "notes_on_the_results": {"notes": ["Relaxed MoBr₃: space group Pmmn, 16 atoms in the primitive cell, 28.27 Å³ per atom, 4.93 g/cm³", "Neighbours: Mo has 6 Br (3 at 2.57 and 3 at 2.61 Å) and 2 Mo at 2.72 and 3.31 Å [MoBr₆ octahedron, angles 84 to 95°]. Br1 has 2 Mo at 2.57 Å (64° apart). Br2 has 2 Mo at 2.61 Å (79° apart). Br3 has 2 Mo at 2.57 Å (64° apart). Br4 has 2 Mo at 2.61 Å (79° apart).", "The strongest bonds, judged by their lengths, form chains, and the shortest contact between those is Br–Br at 3.78 Å.", "DFT ends in this structure both from the starting structure and from a learned potential's guess.", "Formation energy: −0.521 eV per atom, from bcc Mo (space group Im-3m) and solid Br₂ (space group Cmce).", "Magnetism: antiferromagnetic, with no net moment. Spins are opposed in all of the Mo–Mo pairs at 2.72 Å and in all at 3.31 Å. The spins form alternating (110) layers, 2.4 to 2.9 Å apart. The moments within atomic spheres, whose radii are about 0.4 of each atom's shortest bond and so grow with it, are Mo ±1.55 μB.", "This is the lowest state found from 18 collinear starts. On the structure relaxed from parallel spins, rougher runs with fewer k-points give the states these energies in meV per Mo, by the share of Mo–Mo pairs that are opposed: all at 2.77 Å, none at 6.54 Å, all at 6.58 Å and all at 6.62 Å, −60; all at 2.77 Å, half at 6.54 Å, all at 6.58 Å and half at 6.62 Å, −60; this order (all at 2.77 Å, all at 6.54 Å, none at 6.58 Å and all at 6.62 Å), −60; all at 2.77 Å, all at 6.54 Å, all at 6.58 Å and none at 6.62 Å, −59; parallel, 0. With each relaxed and with the full k-points, this state lies 64 meV per Mo below parallel spins. The order that is lowest in the list ends 0.1 meV per Mo above this one. The list leaves out further states, from −59 up.", "Band gap (PBE+D3): 1.26 eV, indirect, from Γ to the zone-boundary point k = (0.5, 0.5, 0). The least direct gap is 1.34 eV, at Γ. Here k is in the reciprocal axes of the conventional cell."]}, "run_times": {"this_calculation": ["PBE+D3 single point, 33 runs: from 6 s (16 atoms, 36 k-points, light settings) to 19 s (16 atoms, 24 k-points, spin-polarised) on 4 vCPUs (AMD EPYC), summing to 7.6 min.", "PBE+D3 single point, 24 runs (spin-polarised): from 6 s (32 atoms, 16 k-points, light settings) to 15 s (16 atoms, 128 k-points) on 16 vCPUs, summing to 3.9 min.", "PBE+D3 relaxation (16 atoms, 48 k-points, 6 steps): 20 s on 4 vCPUs (AMD EPYC).", "PBE+D3 relaxation, 20 runs: from 5 s (16 atoms, 100 k-points, 2 steps) to 45 s (32 atoms, 24 k-points, spin-polarised, 10 steps) on 16 vCPUs, summing to 6.3 min.", "PBE+D3 single point (16 atoms, 36 k-points, spin-polarised, light settings): 66 s on 4 vCPUs (AMD EPYC).", "PBE+D3 single point (16 atoms, 36 k-points, spin-polarised, light settings): 29 s on 16 vCPUs (AMD EPYC).", "PBE+D3 single point with band energies, 2 runs (16 atoms, 108 k-points, spin-polarised): 27 s (bands at 26 k-points) and 38 s (bands at 58 k-points) on 16 vCPUs (Intel Xeon).", "s-dftd3, D3 dispersion energies at several volumes (16 atoms): 1 s on 4 vCPUs (Intel Xeon).", "Together these used 3.8 vCPU-hours."]}}